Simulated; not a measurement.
{"material": "amorphous Zr₆₀Al₂₈Hf₁₂ oxide", "family": "optical oxide films and glasses", "design": {"base": "Zr", "second": "Hf", "second_percent": 12, "third": "Al", "third_percent": 28, "fourth": null, "fourth_percent": 0}, "nominal_atomic_percent": {"Al": 9.79, "Hf": 4.2, "O": 65.03, "Zr": 20.98}, "method": "One cell of this glass, which learned potentials quenched from the melt and DFT then relaxed. One cell's values scatter about the glass's. Springs kept the hot anions from pairing. So fast a quench leaves more disorder than a real glass has, and the composition may really crystallise or unmix. VASP then calculated the cells in r²SCAN+rVV10 at one k-point, without spin. A cell counts as relaxed if no force is over 0.15 eV/Å. A learned potential proposes how the ions follow a strain or a field, and directions in which it slides are pinned. That can leave one cell's modulus a fifth too high. The moduli are Voigt's averages, an upper bound. Neighbours are counted within 1.32 times the cation's usual distance to its three nearest anions, and their means are over the cations. The mean bond length averages each kind of bond's median. The formation energy is from the elements' crystals and molecules, whose runs had their own cutoff and k-meshes, with no correction. The electrons' responses are plain r²SCAN's. The spectrum is of independent electrons on a finer mesh, with the empty bands raised by HSE06's shift. Tauc's line is fitted where α is 30,000 to 200,000 per cm, and no gap is given where it ends well below the cells' lowest transitions. The index is at 633 nm, from ε∞ in a finite field, with that spectrum's dispersion.", "check_against_measurements": {"summary": "Against measurements on dense films and bulk glasses of oxides and oxynitrides, this method's mean error, and its root-mean-square error in a change, were: density 1% low and 5% (45 cases); Young's modulus 18% low and 21% (29 cases); index 1% high and 3% (34 cases); dielectric constant κ 3% low and 37% (76 cases); Tauc gap 13% low and 23% (31 cases, and 1 with no value). Over amorphous materials of all sorts, they were 1% high and 2% for 50 bond lengths, and 1% high and 13% for 53 coordination numbers. No formation energy or thermal conductivity was compared.", "properties": {"density": {"bar": "met", "least_change_taken_as_resolved": "12%"}, "Young's modulus": {"bar": "missed, with an error in a change of 21% (23% among films), against a bar of 11% and 64% for predicting no change", "least_change_taken_as_resolved": "26%"}, "refractive index": {"bar": "missed, with an error in a change of 4.1% among films, against a bar of 3.5% and 19% for predicting no change", "least_change_taken_as_resolved": "7%"}, "dielectric constant κ": {"bar": "missed, with an error in a change of 37% (45% among films), against a bar of 15% and 90% for predicting no change", "least_change_taken_as_resolved": "57%"}, "Tauc gap": {"bar": "missed, with an error in a change of 23%, against a bar of 9% and 39% for predicting no change", "least_change_taken_as_resolved": "26%"}, "mean bond length": {"bar": "missed, with an error in a change of 2.7% among films, against a bar of 2% and 22% for predicting no change", "least_change_taken_as_resolved": "4%"}, "mean coordination number": {"bar": "missed, with an error in a change of 13% (15% among films), against a bar of 10% and 69% for predicting no change", "least_change_taken_as_resolved": "17%"}}}, "known_limit": "In the comparison with measurements, five of nine films with much La or Zr had a calculated κ of 1.6 to 1.8 times the measured one, though two of LaLuO₃ had a third too little. So a rise in κ that comes from adding either may not be real.", "atoms_in_the_cell": {"Al": 10, "Hf": 4, "O": 65, "Zr": 21}, "density_g_per_cm3": 5.561, "youngs_modulus_gpa": 132.099, "mean_coordination": 6.2, "mean_bond_length_angstrom": 2.064, "formation_energy_ev_per_atom": -3.566, "static_dielectric_constant": 19.929, "refractive_index": 2.072, "tauc_gap_ev": 5.325, "bulk_modulus_gpa": 110.254, "shear_modulus_gpa": 50.795, "electronic_dielectric_constant": 4.167, "hse06_gap_between_levels_at_gamma_ev": 5.334, "failures": [], "structure_from_the_learned_potential": {"cubic_cell_side_angstrom": 10.538, "positions_angstrom": {"Al": [[8.962, 0.455, 5.892], [4.876, 8.295, 9.835], [1.467, 7.851, 2.492], [9.79, 5.624, 8.292], [0.41, 6.366, 5.055], [10.143, 3.584, 0.412], [7.513, 3.566, 10.392], [10.227, 8.897, 4.608], [0.1, 2.796, 7.944], [6.632, 10.002, 7.603]], "Hf": [[10.148, 7.812, 10.195], [9.054, 3.334, 5.384], [4.104, 0.861, 7.794], [7.5, 2.035, 2.637]], "O": [[6.498, 4.552, 9.098], [8.849, 0.393, 2.409], [5.007, 7.688, 4.624], [1.482, 0.231, 1.08], [1.833, 5.167, 5.087], [4.266, 2.765, 7.169], [8.819, 7.351, 1.194], [4.774, 5.055, 5.993], [7.757, 2.35, 8.973], [2.292, 0.408, 3.788], [7.181, 3.639, 6.092], [1.357, 7.808, 0.749], [9.962, 1.745, 6.668], [1.685, 2.778, 7.21], [5.253, 9.774, 8.771], [9.921, 4.954, 4.553], [6.224, 2.728, 0.898], [6.375, 8.625, 6.611], [3.807, 1.788, 1.511], [4.728, 10.441, 4.65], [7.985, 3.927, 3.532], [0.831, 6.389, 3.173], [8.677, 2.58, 0.901], [2.974, 2.701, 4.766], [6.274, 7.959, 0.526], [0.289, 9.098, 2.922], [8.743, 7.021, 8.894], [4.215, 6.23, 0.776], [3.704, 3.897, 10.198], [6.972, 5.062, 1.056], [6.716, 8.737, 2.983], [2.745, 4.072, 2.013], [6.013, 0.968, 6.985], [5.647, 7.028, 8.79], [2.786, 0.825, 9.416], [9.31, 7.331, 4.309], [6.961, 6.26, 5.912], [7.021, 6.368, 3.38], [10.518, 2.023, 9.519], [0.839, 8.965, 8.79], [2.864, 5.641, 7.906], [4.161, 9.473, 0.548], [0.036, 0.092, 4.947], [0.289, 2.525, 4.159], [10.2, 4.707, 1.799], [0.046, 6.512, 6.842], [3.152, 7.814, 9.34], [1.186, 8.125, 5.355], [9.503, 9.649, 0.047], [0.705, 2.492, 1.651], [5.569, 3.007, 3.477], [3.145, 8.176, 2.957], [0.715, 6.343, 9.196], [2.711, 0.05, 6.508], [8.361, 10.46, 7.729], [1.218, 4.08, 10.166], [3.468, 7.997, 6.642], [4.778, 5.435, 3.117], [7.198, 0.07, 0.016], [8.62, 9.376, 5.343], [5.172, 1.86, 9.286], [9.731, 4.142, 7.319], [8.195, 1.581, 4.702], [6.039, 0.651, 2.358], [9.048, 4.652, 9.861]], "Zr": [[7.251, 7.986, 4.835], [1.18, 4.206, 3.189], [7.859, 9.341, 1.479], [8.939, 5.841, 2.839], [5.28, 0.776, 0.363], [6.222, 4.799, 4.498], [4.233, 1.432, 3.55], [1.674, 7.54, 7.568], [2.257, 9.549, 10.278], [6.22, 3.021, 7.766], [5.071, 7.338, 2.495], [7.166, 6.307, 10.036], [1.506, 1.411, 5.571], [8.86, 0.773, 9.513], [2.655, 5.634, 9.98], [0.39, 0.681, 2.736], [4.783, 4.185, 1.451], [3.358, 9.058, 4.874], [2.235, 2.383, 0.283], [5.199, 6.903, 6.829], [2.986, 4.198, 6.388]]}}, "structure_relaxed_by_dft": {"cubic_cell_side_angstrom": 10.556, "positions_angstrom": {"Al": [[8.973, 0.459, 5.896], [4.89, 8.313, 9.847], [1.469, 7.866, 2.503], [9.821, 5.632, 8.307], [0.413, 6.372, 5.071], [10.155, 3.597, 0.417], [7.52, 3.576, 10.41], [10.24, 8.912, 4.619], [0.096, 2.794, 7.961], [6.634, 10.022, 7.6]], "Hf": [[10.167, 7.818, 10.224], [9.085, 3.342, 5.389], [4.114, 0.871, 7.813], [7.512, 2.048, 2.644]], "O": [[6.506, 4.564, 9.115], [8.867, 0.402, 2.399], [5.017, 7.69, 4.629], [1.479, 0.239, 1.077], [1.827, 5.152, 5.087], [4.265, 2.782, 7.214], [8.832, 7.366, 1.198], [4.791, 5.054, 6.006], [7.77, 2.361, 8.986], [2.292, 0.418, 3.791], [7.208, 3.642, 6.096], [1.358, 7.832, 0.76], [9.973, 1.743, 6.683], [1.678, 2.779, 7.217], [5.26, 9.79, 8.773], [9.928, 4.973, 4.558], [6.229, 2.737, 0.896], [6.372, 8.646, 6.609], [3.811, 1.817, 1.522], [4.735, 10.451, 4.653], [8.009, 3.932, 3.536], [0.834, 6.405, 3.187], [8.685, 2.603, 0.911], [3.006, 2.688, 4.798], [6.285, 7.977, 0.519], [0.291, 9.114, 2.933], [8.77, 7.026, 8.913], [4.224, 6.241, 0.777], [3.706, 3.894, 10.223], [6.997, 5.071, 1.051], [6.73, 8.749, 2.991], [2.741, 4.104, 2.019], [6.018, 0.979, 6.992], [5.663, 7.046, 8.8], [2.816, 0.83, 9.442], [9.326, 7.345, 4.321], [6.97, 6.273, 5.914], [7.029, 6.377, 3.379], [10.531, 2.015, 9.537], [0.845, 8.97, 8.82], [2.872, 5.651, 7.914], [4.169, 9.494, 0.54], [0.035, 0.093, 4.956], [0.296, 2.54, 4.181], [10.222, 4.734, 1.791], [0.066, 6.514, 6.862], [3.162, 7.826, 9.36], [1.183, 8.137, 5.366], [9.497, 9.656, 0.036], [0.694, 2.502, 1.663], [5.595, 2.998, 3.49], [3.145, 8.182, 2.972], [0.724, 6.35, 9.228], [2.72, 0.056, 6.523], [8.363, 10.477, 7.737], [1.218, 4.071, 10.186], [3.474, 8.007, 6.65], [4.793, 5.429, 3.124], [7.201, 0.085, 0.01], [8.634, 9.396, 5.354], [5.204, 1.865, 9.296], [9.751, 4.147, 7.331], [8.223, 1.587, 4.698], [6.06, 0.652, 2.349], [9.068, 4.658, 9.874]], "Zr": [[7.265, 8.004, 4.842], [1.174, 4.223, 3.188], [7.862, 9.366, 1.477], [8.944, 5.856, 2.834], [5.282, 0.79, 0.365], [6.243, 4.796, 4.506], [4.235, 1.435, 3.563], [1.687, 7.555, 7.589], [2.262, 9.563, 10.301], [6.231, 3.039, 7.776], [5.088, 7.336, 2.507], [7.182, 6.317, 10.049], [1.505, 1.408, 5.587], [8.866, 0.771, 9.522], [2.668, 5.64, 9.998], [0.388, 0.682, 2.744], [4.774, 4.182, 1.456], [3.365, 9.068, 4.883], [2.223, 2.376, 0.285], [5.21, 6.916, 6.834], [2.994, 4.201, 6.4]]}}, "run_times": ["melt and quench on the learned potential PET-MAD-S 1.6 (with VASP's single points, to correct its pressure), 6 runs (100 to 103 atoms): 2,697 to 6,502 s each on 4 vCPUs (AMD EPYC, Intel Xeon).", "r²SCAN+rVV10 relaxation in VASP, 6 runs (100 to 103 atoms): 273 to 1,243 s each on 16 vCPUs (AMD EPYC, Intel Xeon).", "r²SCAN response to a field in VASP, 4 runs (100 to 103 atoms): 989 to 1,788 s each on 16 vCPUs (AMD EPYC, Intel Xeon).", "r²SCAN+rVV10 force constants in VASP, 4 runs (100 to 103 atoms): 496 to 670 s each on 16 vCPUs (AMD EPYC).", "r²SCAN+rVV10 elastic constants in VASP, 6 runs (100 to 103 atoms): 815 to 1,035 s each on 16 vCPUs (AMD EPYC, Intel Xeon).", "HSE06 levels in VASP, 4 runs (100 to 103 atoms): 262 to 296 s each on 16 vCPUs (AMD EPYC).", "r²SCAN optical spectrum in VASP, 4 runs (100 to 103 atoms): 618 to 852 s each on 16 vCPUs (AMD EPYC, Intel Xeon)."]}